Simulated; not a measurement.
{"formula": "Ba2SiO4", "space_group": "Pnma", "property": "the gap, split-off energies, and Rashba and valley splittings of an insulator", "method": {"name": "a study of the band edges with spin–orbit coupling, starting from the crystal as relaxed in r²SCAN", "program": "dft", "settings": {"functional": "r2SCAN"}, "run_in": "r²SCAN with spin–orbit coupling", "as_run": ["The DFT code calculated the crystal again in r²SCAN with spin–orbit coupling, self-consistently and with no atom moved."], "in_general": "The DFT code finds the band edges self-consistently with spin–orbit coupling, on the ground state's structure. A Rashba or other linear coefficient is half the slope at which the spins' branches part, from where time reversal joins them. In r²SCAN, split-off energies lie typically 5% under the measurements in Carrier and Wei (arXiv:cond-mat/0403409). One giant Rashba splitting matches Sakano's photoemission (arXiv:1205.3005). The gaps are too narrow. The DFT code gives the levels and spins. Our own scripts take their differences and slopes, and take the crystal field out of a split-off energy by Hopfield's model."}, "notes": ["The DFT code calculated the crystal again in r²SCAN with spin–orbit coupling, self-consistently and with no atom moved.", "The crystal has an inversion, which with time reversal keeps every level twofold, so no band's spins are split."], "structure": {"cell": {"a": 7.521, "b": 5.802, "c": 10.257}, "sites": [["Ba", "4c", 0.0086, 0.25, 0.1943], ["Ba", "4c", 0.3389, 0.25, 0.9155], ["Si", "4c", 0.272, 0.25, 0.5794], ["O", "4c", 0.194, 0.25, 0.4291], ["O", "4c", 0.4886, 0.25, 0.584], ["O", "8d", 0.1929, 0.0189, 0.6499]], "relaxed_in": "r²SCAN", "starting_structure": "a calculated one from the Materials Project"}, "values": {"band_gap_with_spin–orbit_coupling_in_r²SCAN_in_eV": 5.4, "split-off_energy_of_the_valence_edge_in_r²SCAN_in_eV": null, "spin_splitting_at_the_valence_edge_in_r²SCAN_in_meV": 0, "linear_coefficient_of_the_valence_edge's_spin_splitting_in_r²SCAN_in_eV_Å": 0, "share_of_Rashba's_pattern_in_the_valence_edge's_spins_in_r²SCAN_in_%": 0, "share_of_the_valence_edge's_spins_on_one_axis_in_r²SCAN_in_%": null, "overall_share_of_the_valence_edge's_spins_on_one_axis_in_r²SCAN_in_%": null, "split-off_energy_of_the_conduction_edge_in_r²SCAN_in_eV": null, "spin_splitting_at_the_conduction_edge_in_r²SCAN_in_meV": 0, "linear_coefficient_of_the_conduction_edge's_spin_splitting_in_r²SCAN_in_eV_Å": 0, "share_of_Rashba's_pattern_in_the_conduction_edge's_spins_in_r²SCAN_in_%": 0, "share_of_the_conduction_edge's_spins_on_one_axis_in_r²SCAN_in_%": null, "overall_share_of_the_conduction_edge's_spins_on_one_axis_in_r²SCAN_in_%": null, "valley_splitting_of_the_valence_edge_in_r²SCAN_in_meV": 0}, "notes_on_the_results": {"notes": ["Band gap with the coupling: 5.40 eV, direct, at Γ, against 5.40 eV without it.", "Without the coupling, neither edge is a threefold level that lies clear of the other bands, so no split-off energy is given."]}, "run_times": {"this_calculation": ["r²SCAN+SOC single point with band energies (28 atoms, 24 k-points, with a search for the band edges over many further k-points): 18 min on 16 vCPUs (AMD EPYC)."]}}